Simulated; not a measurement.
{"formula": "Tl2Ni3PtSe6", "space_group": "P-3m1", "property": "orbital make-up of the electronic states", "method": {"name": "r²SCAN, with Löwdin's projections of the states", "program": "our DFT code", "known_error": "In our tests on 61 crystals, our DFT code and VASP agreed within 0.05 eV on a centre and 1 point on a share nine times in ten, but another choice of orbitals often changes a share by 10 to 60% of itself, and typically moves a centre by 0.1 eV, or by 0.3 for an early metal's d and 0.7 for a metal's p."}, "notes": ["Our DFT code projects the states on free atoms' orbitals, made orthogonal by Löwdin's method, and our own script averages over energy, so counts and shares are approximate.", "A shell's centre is the mean energy of the middle 80% of its filled states, over all its element's atoms, and its marks are the means around their 10% and 90% points. Its count includes its share of the bonds, so a formally empty shell has one too.", "Energies are from the valence-band top, and states are counted down to −12 eV, or −17 for Tl 6s, Tl 6p and Se 4p. A shell may have gaps between its marks, so its centre is a mean and needn't be a level. Weight in a distant band can pull a mark far out, and the centre too.", "The shares of the highest filled and the lowest empty state are means over any states that are degenerate with them. Those within 0.3 eV can differ, since a flatter band nearby can outweigh that state.", "The rest of the states lies in shells that aren't named, such as most elements' outer s, or in no orbital, as between the atoms. Most metals' empty p shells aren't projected on, so their neighbours' counts and shares take in part of that weight.", "These states are calculated without spin–orbit coupling, which would split Pt 5d, Se 4p and Tl 6p."], "caution": "The crystal's structure or ground state is in some doubt; see the notes after the results.", "values": {"filled_shells": {"Tl 6s": {"electrons_per_atom": 1.9, "centre_eV": -5.33, "lower_mark_eV": -6.9, "upper_mark_eV": -1.4}, "Tl 6p": {"electrons_per_atom": 1.1, "centre_eV": null, "lower_mark_eV": null, "upper_mark_eV": -0.9}, "Ni 3d": {"electrons_per_atom": 8.7, "centre_eV": -1.78, "lower_mark_eV": -3.7, "upper_mark_eV": -0.8}, "Pt 5d": {"electrons_per_atom": 8.5, "centre_eV": -3.79, "lower_mark_eV": -5.6, "upper_mark_eV": -1.7}, "Se 4p": {"electrons_per_atom": 4.4, "centre_eV": -3.37, "lower_mark_eV": -5.9, "upper_mark_eV": -0.9}}, "shares_within_0.3_eV_of_the_valence_band_top_percent": {"Se 4p": 42, "Ni 3d": 39, "Tl 6s": 12, "Tl 6p": 3, "Pt 5d": 1, "the rest": 3}, "shares_within_0.3_eV_of_the_conduction_band_bottom_percent": {"Ni 3d": 49, "Se 4p": 28, "Tl 6p": 14, "the rest": 8}, "shares_of_the_highest_filled_state_percent": {"Se 4p": 40, "Ni 3d": 38, "Tl 6s": 17, "Pt 5d": 2, "Tl 6p": 1, "the rest": 2}, "shares_of_the_lowest_empty_state_percent": {"Ni 3d": 53, "Se 4p": 23, "Tl 6p": 14, "the rest": 9}}, "structure": {"cell": {"a": 7.205, "c": 5.998}, "sites": [["Tl", "2d", "1/3", "2/3", 0.3372], ["Ni", "3e", 0.5, 0, 0], ["Pt", "1a", 0, 0, 0], ["Se", "6i", 0.1767, 0.8233, 0.8019]], "relaxed_in": "r²SCAN", "starting_structure": "a calculated one from the Open Quantum Materials Database"}, "ground_state": {"method": "r²SCAN", "program": "our DFT code", "energy_above_hull_meV_per_atom": 11, "magnetic_order": "none"}, "notes_on_the_results": {"notes": ["Part of Tl 6p lies far down, among the s bands, which pull its lower mark down to −13.3 eV, and can pull its centre too, which comes out at −3.90 eV, so neither is given as a value.", "The remaining notes are on the crystal's structure and ground state.", "Without spin–orbit coupling, a narrow gap in r²SCAN of a compound of Sb, Te, Hg or Tl can be too wide as well as too narrow."]}, "run_times": {"this_property": ["Our DFT code, r²SCAN single point with density of states (12 atoms, 5×5×5 k-mesh, 810-point k-mesh for the density of states): 30 s on 16 vCPUs (Intel Xeon)."]}}